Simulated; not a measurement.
{"property": "core-level binding energies and their shifts (XPS)", "molecule": "Ge(NMe2)4", "molecule_name": "tetrakis(dimethylamino)germane", "structure_from": "One conformer of a single free molecule, which r²SCAN+rVV10 in our DFT code relaxed from the learned potential OrbMol's. Some such vapours are largely dimers, and some of these compounds may never have been made.", "series": ["Core levels of compounds of Ge, as free molecules, changing the ligands", "Core levels of the compounds M(NMe2)4, as free molecules, changing the central atom M"], "definition": "A binding energy is the energy that takes one electron out of that atom's core shell, with the other electrons relaxed and the nuclei held, as in the main line of an X-ray photoelectron spectrum (XPS). It counts from the vacuum level. A shift is this line less the other, so that a positive one is a higher binding energy. Its initial-state part is the change in the depth of the shell's Kohn–Sham level without a hole, and its final-state part is the rest, which is negative where the hole is better screened. Satellites, multiplets and vibrations are left out.", "method": "Plane-wave PAW DFT in VASP 6.6.1, in r²SCAN, HSE06, RPBE and PBEsol, all on that one structure, with a cutoff of 450 eV, real-space projectors, Gaussian smearing of 0.05 eV and a cube 18 Å wide, with the Coulomb kernel cut off. The PAW files are Ge_d, C, N_GW and H. Each energy is the difference of two self-consistent total energies, with and without the hole (ΔSCF). The hole is spherical and has no spin, and the rest of the core is frozen. The runs have no spin. The electron leaves the molecule. With a hole the bands' fillings are held, with few or no empty bands, so VASP's warnings of too few bands and of their order are expected. The energy is minimised until a step gains under 3 meV, or for at most 40 steps (twice, if those still gain over 30), in PBEsol from the ground state's orbitals, and then in each other functional from the last one's. That aims at the state which grows out of the ground state, though where the hole pulls an empty level down, electrons can drift into it. Ge's 3d shell is in the valence, so a hole in its 3p shell stands in for one in 3d. Charges are Bader's, from critic2, and count the hole's own. They're only a rough guide to a shift, since a hole makes its atom's basin swell, and the border between two atoms of one element moves easily.", "scale": "The calculation gives only differences, so each functional is made to match one measured line of each element, which no shift depends on: Ge 3d5/2 at 36.85 eV in GeH4 gas (our estimate from the unresolved doublet's 36.9 eV in Perry and Jolly, 1973, on a later calibration); C 1s at 290.84 eV in CH4 gas (as given by Wang and Chong, 2025); N 1s at 405.52 eV in NH3 gas (as given by Jana and Herbert, 2023).", "known_errors": "Our lab check was on free molecules. r²SCAN missed 90 measured shifts between two gases or two atoms of one by 0.14 eV on average, or 7% of their mean size (HSE06 by 0.16 eV, RPBE by 0.21 eV and PBEsol by 0.17 eV), and by 0.8 at most, and had the right sign in 86 of the 86 of 0.2 eV or more. That met our own marks. On the molecules by which we chose the PAW files, r²SCAN's shifts differed on average from those of all-electron PySCF, whose whole core relaxes, by 0.04 eV for Ge (1%; 5 molecules; 0.10 eV in the final-state part alone), 0.05 eV for C (1%; 10 molecules; 0.03 eV in the final-state part alone) and 0.04 eV for N (1%; 8 molecules; 0.02 eV in the final-state part alone). A line also depends on its structure: bonds 0.02 Å shorter moved one molecule's Hf 4f by 0.22 eV.", "lines": [{"line": "Ge 3d5/2", "atom": "Ge1", "which_is": "Ge bonded to 4 N", "atoms_like_it_with_itself": 1, "bond_lengths_ang": {"N": [1.83, 1.83, 1.84, 1.84]}, "binding_energy_eV": {"r²SCAN": 35.85, "HSE06": 35.94, "RPBE": 35.83, "PBEsol": 35.83}, "shifts": [{"from": "free GeH4's Ge bonded to 4 H", "eV": {"r²SCAN": -1.0, "HSE06": -0.91, "RPBE": -1.02, "PBEsol": -1.02}, "initial-state_part_in_r²SCAN_eV": -0.09, "final-state_part_in_r²SCAN_eV": -0.91}], "in_r²SCAN": {"bader_charge_without_and_with_the_hole_e": [2.12, 2.28]}}, {"line": "C 1s", "atom": "C2", "which_is": "C bonded to 3 H and N", "atoms_like_it_with_itself": 8, "bond_lengths_ang": {"H": [1.09, 1.1, 1.1], "N": [1.45]}, "binding_energy_eV": {"r²SCAN": 290.98, "HSE06": 290.99, "RPBE": 290.9, "PBEsol": 290.96}, "shifts": [{"from": "free CH4's C bonded to 4 H", "eV": {"r²SCAN": 0.14, "HSE06": 0.15, "RPBE": 0.06, "PBEsol": 0.12}, "initial-state_part_in_r²SCAN_eV": 0.97, "final-state_part_in_r²SCAN_eV": -0.83}], "in_r²SCAN": {"bader_charge_without_and_with_the_hole_e": [0.4, -0.76]}}, {"line": "N 1s", "atom": "N3", "which_is": "N bonded to 2 C and Ge", "atoms_like_it_with_itself": 4, "bond_lengths_ang": {"C": [1.45, 1.45], "Ge": [1.84]}, "binding_energy_eV": {"r²SCAN": 403.62, "HSE06": 403.65, "RPBE": 403.57, "PBEsol": 403.79}, "shifts": [{"from": "free NH3's N bonded to 3 H", "eV": {"r²SCAN": -1.9, "HSE06": -1.87, "RPBE": -1.95, "PBEsol": -1.73}, "initial-state_part_in_r²SCAN_eV": 0.13, "final-state_part_in_r²SCAN_eV": -2.03}], "in_r²SCAN": {"bader_charge_without_and_with_the_hole_e": [-1.3, -1.19]}}], "agreement_of_the_functionals": {"shifts_whose_sign_they_agree_on": 2, "shifts_whose_sign_they_disagree_on": 0, "other_shifts_within_0.1_eV_of_zero_in_one_or_more": 1, "their_mean_span": "0.14 eV, or 14% of the shifts' mean size"}, "structure": {"about": "In Å. The atoms with lines are numbered.", "atoms": ["Ge1 0.00 0.00 0.00", "C2 1.04 -1.69 2.00", "N3 1.40 0.33 -1.14", "C -1.25 2.23 -1.18", "N -0.94 1.57 0.07", "C -2.05 1.64 1.01", "H -0.44 2.09 -1.90", "H -2.18 1.84 -1.65", "H -1.40 3.30 -1.03", "H -2.98 1.24 0.59", "H -1.82 1.08 1.92", "H -2.24 2.68 1.29", "C -1.16 -1.48 -2.09", "N -0.84 -1.48 -0.68", "C -1.91 -2.07 0.11", "H -2.12 -0.98 -2.31", "H -0.38 -0.97 -2.66", "H -1.23 -2.51 -2.47", "H -1.68 -1.99 1.18", "H -2.88 -1.58 -0.06", "H -2.02 -3.13 -0.14", "C 2.18 1.53 -0.89", "C 2.24 -0.80 -1.50", "H 1.54 2.34 -0.55", "H 2.68 1.85 -1.81", "H 2.97 1.37 -0.13", "H 2.74 -0.60 -2.46", "H 3.03 -1.00 -0.76", "H 1.64 -1.70 -1.60", "C 0.93 0.64 2.58", "N 0.39 -0.41 1.75", "H 2.02 0.74 2.49", "H 0.48 1.60 2.32", "H 0.70 0.44 3.64", "H 0.67 -2.45 1.31", "H 2.13 -1.63 1.89", "H 0.82 -2.02 3.02"]}, "run_times": ["the ground state of a molecule in VASP, in PBEsol and then RPBE and then r²SCAN and then HSE06 (37 atoms): 390 s on 16 vCPUs (AMD EPYC).", "a core hole of a molecule in VASP, in PBEsol and then RPBE and then r²SCAN and then HSE06, 3 runs (37 atoms): 323 to 351 s each on 16 vCPUs (AMD EPYC)."]}